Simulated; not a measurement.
{"formula": "Hf3Ni", "space_group": "Cmcm", "property": "orbital make-up of the electronic states", "method": {"name": "r²SCAN, with Löwdin's projections of the states", "program": "our DFT code", "known_error": "In our tests on 61 crystals, our DFT code and VASP agreed within 0.05 eV on a centre and 1 point on a share nine times in ten, but another choice of orbitals often changes a share by 10 to 60% of itself, and typically moves a centre by 0.1 eV, or by 0.3 for an early metal's d and 0.7 for a metal's p."}, "notes": ["Our DFT code projects the states on free atoms' orbitals, made orthogonal by Löwdin's method, and our own script averages over energy, so counts and shares are approximate.", "A shell's centre is the mean energy of the middle 80% of its filled states, over all its element's atoms, and its marks are the means around their 10% and 90% points. Its count includes its share of the bonds, so a formally empty shell has one too.", "Energies are from the Fermi level, and states are counted down to −12 eV, or −17 for Hf 5d. A shell may have gaps between its marks, so its centre is a mean and needn't be a level. Weight in a distant band can pull a mark far out, and the centre too.", "Densities of states are of both spins, and are converged to about 5%, except beside narrow peaks and in dips. Those at the Fermi level are averaged over about 0.1 eV, so beside a steep edge they take in its tail.", "The rest of the states lies in shells that aren't named, such as most elements' outer s, or in no orbital, as between the atoms. Most metals' empty p shells aren't projected on, so their neighbours' counts and shares take in part of that weight.", "These states are calculated without spin–orbit coupling, which would split Hf 5d."], "values": {"filled_shells": {"Hf 5d": {"electrons_per_atom": 3.1, "centre_eV": -1.81, "lower_mark_eV": -3.9, "upper_mark_eV": -0.3}, "Ni 3d": {"electrons_per_atom": 8.8, "centre_eV": -2.63, "lower_mark_eV": -3.4, "upper_mark_eV": -1.4}}, "states_at_the_fermi_level_per_eV_per_atom": 1.1, "mean_states_per_eV_per_atom_in_ranges_from_the_fermi_level": {"−1.5 to 0 eV": 1.03, "−0.3 to 0 eV": 0.98, "0 to 0.3 eV": 1.06, "0 to 1.5 eV": 0.83}, "shares_at_the_fermi_level_percent": {"Hf 5d": 75, "Ni 3d": 9, "the rest": 16}, "states_at_the_fermi_level_per_eV_per_atom_of_its_element": {"Hf 5d": 1.1, "Ni 3d": 0.38}}, "structure": {"cell": {"a": 3.198, "b": 10.781, "c": 8.895}, "sites": [["Hf", "4c", 0, 0.075, 0.25], ["Hf", "8f", 0, 0.3672, 0.0542], ["Ni", "4c", 0, 0.7703, 0.25]], "relaxed_in": "r²SCAN", "starting_structure": "a calculated one from the Alexandria database"}, "ground_state": {"method": "r²SCAN", "program": "our DFT code", "energy_above_hull_meV_per_atom": 15, "magnetic_order": "none"}, "notes_on_the_results": {"notes": ["Within 1.5 eV of the Fermi level the density of states, per eV and atom and averaged over about 0.1 eV, is highest (1.27) at −0.80 eV. It stays above half of that from −1.68 to +0.62 eV, which reaches beyond those 1.5 eV. Within 1.5 eV of the Fermi level it is lowest (0.57) at +0.75 eV."]}, "run_times": {"this_property": ["Our DFT code, r²SCAN single point with density of states (8 atoms, 576 k-points, 3,528-point k-mesh for the density of states): 66 s on 16 vCPUs (AMD EPYC)."]}}